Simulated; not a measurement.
{"formula": "FeNiAl12", "space_group": "Amm2", "property": "relaxed structure and formation energy", "method": {"name": "r²SCAN", "program": "dft", "known_error": "On magnetic metals in our tests, it missed measured formation enthalpies by 0.08 eV per atom and volumes by 2% on average. Its competing phases and elements may have used any of our builds. Put on one zero, their energies agreed within 0.13 meV per atom in nine of ten, but about one magnetic run in fifty ended in another state."}, "notes": ["A learned potential took the relaxation's first steps, and DFT finished it. No distortion of lower symmetry was looked for, except any that an order of spins or orbitals brings, so the crystal may be unstable against one.", "The hull is built from a list of measured and predicted phases of these elements, in the same method. Most of those were relaxed by a learned potential and then loosely by DFT, which in a few left the potential's cell as it was.", "In our tests the cohesive energies of 22 transition metals missed by 0.4 eV per atom on average, and a compound carries its elements' errors in proportion.", "The states at the Fermi level are averaged over about 0.1 eV.", "A label such as Al1 counts that element's sites, in the structure's order.", "The formation energy is relative to ferromagnetic bcc Fe, ferromagnetic fcc Ni and fcc Al.", "Our list of phases has no other structure of this formula, so none was compared.", "r²SCAN puts the magnetic metals Cr, Fe and Co too low in energy beside many of their compounds, so one that has been made can seem unstable, most of all where that element is among its competing phases. In our tests, the formation energies of CoSb, Co₂P, Zr₂Co, HfCo₂, FeGe, FeSi and Cr₃Si lay about 0.1 to 0.2 eV per atom above measured ones, but those of Pt's alloys with Cr or Fe (CrPt₃, FePt, FePt₃ and Fe₃Pt) lay about as far below."], "caution": "Some of these results are doubtful; see the notes after them.", "structure": {"cell": {"a": 8.7, "b": 7.417, "c": 6.415}, "sites": [["Fe", "2a", 0, 0, 0], ["Ni", "2b", 0.5, 0, 0.0714], ["Al", "4c", 0.1503, 0, 0.6865], ["Al", "4c", 0.3489, 0, 0.3945], ["Al", "4d", 0, 0.1804, 0.3321], ["Al", "4e", 0.5, 0.1824, 0.7429], ["Al", "8f", 0.2479, 0.1791, 0.0375]], "relaxed_in": "r²SCAN", "before_relaxation": {"source": "a guess, made by putting other elements into another crystal's structure, and relaxing or resizing it with learned potentials", "space_group": "Amm2", "cell": {"a": 8.711, "b": 7.434, "c": 6.399}, "sites": [["Fe", "2a", 0, 0, 0], ["Ni", "2b", 0.5, 0, 0.065], ["Al", "4c", 0.149, 0, 0.6827], ["Al", "4c", 0.3486, 0, 0.3883], ["Al", "4d", 0, 0.1806, 0.3293], ["Al", "4e", 0.5, 0.1833, 0.7372], ["Al", "8f", 0.2481, 0.1793, 0.0329]]}}, "values": {"formation_energy_eV_per_atom": -0.133, "energy_above_hull_meV_per_atom": 52, "cohesive_energy_eV_per_atom": 3.88, "band_gap_eV": 0.0, "states_at_fermi_level_per_eV_per_atom": 0.43, "unenhanced_sommerfeld_coefficient_mJ_per_K2_per_mol_of_atoms": 1.01, "density_g_per_cm3": 3.52, "volume_Å3_per_atom": 14.78, "magnetic_order": "ferromagnetic", "kind_of_order_is_decided_in_this_method": false, "net_moment_μB_per_formula_unit": 0.15, "dimensions_of_bonding": 3, "is_polar": true, "nearest_neighbours_Å": {"Fe–Al": 2.4, "Ni–Al": 2.45}, "neighbours": {"Fe": "10 Al at 2.40 to 2.60 Å", "Ni": "10 Al at 2.45 to 2.60 Å", "Al1": "1 Fe at 2.40 Å and 10 Al at 2.55 to 2.94 Å", "Al2": "1 Ni at 2.45 Å and 10 Al at 2.55 to 2.92 Å", "Al3": "2 Fe at 2.52 and 2.60 Å and 9 Al at 2.68 to 2.94 Å", "Al4": "2 Ni at 2.50 and 2.60 Å and 9 Al at 2.71 to 2.92 Å", "Al5": "1 Fe at 2.54 Å, 1 Ni at 2.57 Å and 9 Al at 2.66 to 2.90 Å"}, "lowest_mixture_of_other_formulas": [{"formula": "Al", "share_of_atoms": 0.411}, {"formula": "Fe4Al13", "space_group": "C2/m", "share_of_atoms": 0.304, "formation_energy_eV_per_atom": -0.221, "structure_is_from": "the Materials Project"}, {"formula": "NiAl3", "space_group": "Pnma", "share_of_atoms": 0.286, "formation_energy_eV_per_atom": -0.412, "structure_is_from": "the Materials Project"}], "energy_above_that_mixture_meV_per_atom": 52}, "notes_on_the_results": {"notes": ["The relaxed crystal is itself among the listed phases, one built by analogy with a form of MnFeAl₁₂.", "The magnetic order is undecided, since the lowest states are too close to rank with confidence. DFT often gives a metal weak moments that the real one lacks, so this one's may not be real."]}, "run_times": {"relaxation_and_ground_state": ["The learned potential PET-OMat, first guess at the structure, which DFT may not use (14 atoms): 8 s on 4 vCPUs (AMD EPYC).", "r²SCAN single point, 2 runs (14 atoms): 15 s (216 k-points, light settings) and 25 s (48 k-points, spin-polarised) on 4 vCPUs (AMD EPYC).", "r²SCAN single point, 16 runs: from 10 s (14 atoms, 192 k-points, spin-polarised, light settings) to 90 s (28 atoms, 120 k-points, spin-polarised, light settings) on 16 vCPUs (AMD EPYC), summing to 9.0 min.", "r²SCAN relaxation, 6 runs (14 atoms): from 17 s (500 k-points, 4 steps) to 72 s (500 k-points, spin-polarised, 5 steps) on 16 vCPUs (AMD EPYC), summing to 4.1 min.", "r²SCAN single point (28 atoms, 128 k-points, spin-polarised, light settings): 65 s on 16 vCPUs (AMD EPYC).", "r²SCAN single point with band energies (14 atoms, 500 k-points, bands at 202 k-points, spin-polarised): 48 s on 16 vCPUs (AMD EPYC).", "Together these used 4.0 vCPU-hours."]}}